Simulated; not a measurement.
{"formula": "Rb3TeF8", "space_group": "I-42m", "property": "magnetic ground state among collinear orders", "method": {"name": "r²SCAN", "program": "dft", "known_error": "On insulators without a U in our tests, it told rightly whether a magnet has a net moment or is an antiferromagnet in 124 of 135, missed measured ordered moments by 0.4 μB on average, and gave an order to 9 of 22 that really have none. Its competing phases and elements may have used any of our builds. Put on one zero, their energies agreed within 0.13 meV per atom in nine of ten, but about one magnetic run in fifty ended in another state."}, "notes": ["The moments are spins alone, and a site's is that within a sphere whose radius is about 0.4 of its atom's shortest bond.", "A label such as F1 counts that element's sites, in the structure's order.", "The values with spin–orbit coupling rest on a further run, with no atom moved and the spins started along c. All the others leave it out."], "caution": "Some of these results are doubtful; see the notes after them.", "values": {"magnetic_order": "antiferromagnetic", "kind_of_order_is_decided_in_this_method": true, "net_moment_μB_per_formula_unit": 0.0, "site_moments_μB": {"Te": [0.17, -0.17], "F1": [0.08, -0.08], "F2": [0.08, -0.08]}, "with_spin_orbit": {"sizes_of_spin_moments_μB": {"Te": 0.17}}, "without_it_on_the_same_k_points": {"sizes_of_spin_moments_μB": {"Te": 0.17}}, "list_of_orders": [{"order": "the ground state's order (spins opposed in all of the Te–Te pairs at 6.67 Å and none at 6.80 Å)", "energy_meV_per_magnetic_atom": -17.9}, {"order": "spins opposed in half of the Te–Te pairs at 6.67 Å and all at 6.80 Å", "energy_meV_per_magnetic_atom": -10.0}, {"order": "spins opposed in half of the Te–Te pairs at 6.67 Å and half at 6.80 Å", "energy_meV_per_magnetic_atom": -9.8}, {"order": "parallel spins", "energy_meV_per_magnetic_atom": 0}]}, "structure": {"cell": {"a": 6.798, "c": 9.249}, "sites": [["Rb", "2a", 0, 0, 0], ["Rb", "4d", 0, 0.5, 0.25], ["Te", "2b", 0, 0, 0.5], ["F", "8i", 0.1272, 0.1272, 0.3163], ["F", "8i", 0.2064, 0.2064, 0.5644]], "relaxed_in": "r²SCAN", "starting_structure": "a calculated one from the Alexandria database"}, "ground_state": {"method": "r²SCAN", "program": "dft", "energy_above_hull_meV_per_atom": 45}, "notes_on_the_results": {"notes": ["By their coarse meshes of k-points, the list's energies can be several meV off.", "Spins are opposed in all of the Te–Te pairs at 6.67 Å and in none at 6.80 Å. The spins form alternating (001) layers, 4.6 Å apart. With its spins parallel, the net moment is 0.99 μB per formula unit, which counts the spin outside the spheres too.", "This is the lowest state found from eight collinear starts. The list's distances and energies, per Te, are from rougher runs with fewer k-points, on the structure relaxed from parallel spins. With the full k-points, and relaxed only where that promised a gain, this state lies 18.2 meV per Te below parallel spins. Relaxing this order promised next to no gain, so its structure is the one to which the parallel start relaxed. The list leaves out the state without moments, which lies at +72. In the list, the state at 0 is a metal.", "In r²SCAN, a gap as narrow as this crystal's is often half the real one, or less.", "By the formula's charges, its Te has a partly filled s shell, so in the real crystal those ions may split into two valences, and have no moments. In our tests the lowest forms of BaBiO₃, SrBiO₃ and BiO₂ had two Bi sites and no moments."]}}